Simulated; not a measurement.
{"formula": "C10H12N2O4S", "space_group": "P-1", "property": "spin–orbit splittings at the band edges", "method": {"name": "r²SCAN with spin–orbit coupling", "program": "dft", "known_error": "In our tests on 11 semiconductors with no atom heavier than tellurium, r²SCAN's split-off energies were typically 5% under the measured ones (in Carrier and Wei, arXiv:cond-mat/0403409), while its gaps are usually too narrow, and its spin splittings have had only one test against measurement (Sakano et al., arXiv:1205.3005)."}, "notes": ["The bands, and so the gap, were made self-consistent with spin–orbit coupling, with no atom moved.", "The crystal has an inversion, which with time reversal keeps every level twofold, so no band's spins are split.", "Coordinates of k are in the reciprocal axes of the conventional cell.", "The remaining notes are on the crystal's structure and ground state.", "In a crystal of molecules, the gap in r²SCAN+rVV10 was typically 35 to 45% narrower than by G₀W₀ in our tests."], "structure": {"cell": {"a": 7.758, "b": 8.437, "c": 8.907, "alpha": 94.19, "beta": 112.04, "gamma": 91.54}, "sites": [["C", "2i", 0.1103, 0.2162, 0.4535], ["C", "2i", 0.1718, 0.3552, 0.8431], ["C", "2i", 0.2213, 1.0023, 0.9844], ["C", "2i", 0.2402, 0.4752, 0.3476], ["C", "2i", 0.2743, 0.5329, 0.0785], ["C", "2i", 0.2816, 0.5753, 0.2429], ["C", "2i", 0.3401, 0.6694, 0.5634], ["C", "2i", 0.3448, 0.7331, 0.3085], ["C", "2i", 0.3704, 0.858, 0.2068], ["C", "2i", 0.3737, 0.7821, 0.4663], ["H", "2i", 0.028, 0.2983, 0.4946], ["H", "2i", 0.0341, 0.1003, 0.4125], ["H", "2i", 0.0732, 0.2526, 0.796], ["H", "2i", 0.08, 0.0071, 0.8968], ["H", "2i", 0.1231, 0.4528, 0.7671], ["H", "2i", 0.244, 0.2035, 0.5511], ["H", "2i", 0.2706, 0.1187, 0.0505], ["H", "2i", 0.3103, 0.3261, 0.8496], ["H", "2i", 0.3143, 0.9621, 0.9256], ["H", "2i", 0.3485, 0.6379, 0.7949], ["H", "2i", 0.4173, 0.9038, 0.5167], ["H", "2i", 0.4243, 0.8246, 0.7648], ["O", "2i", 0.1756, 0.398, 0.0042], ["O", "2i", 0.209, 0.8892, 0.094], ["O", "2i", 0.3534, 0.6153, 0.0133], ["O", "2i", 0.4825, 0.0682, 0.766], ["N", "2i", 0.2704, 0.5208, 0.502], ["N", "2i", 0.3753, 0.7117, 0.7205], ["S", "2i", 0.1385, 0.2816, 0.276]], "relaxed_in": "r²SCAN+rVV10", "starting_structure": "a measured one from the Crystallography Open Database"}, "values": {"r²SCAN_gap_without_the_coupling_eV": 2.83, "r²SCAN_gap_with_the_coupling_eV": 2.83, "valence_top_at": "zone-boundary point k = (0.5, 0, 0)", "conduction_bottom_at": "Γ", "valence_spin_splitting_meV": 0, "valence_spin_splitting_coefficient_α_eV_Å": 0, "conduction_spin_splitting_meV": 0, "conduction_spin_splitting_coefficient_α_eV_Å": 0}, "ground_state": {"method": "r²SCAN+rVV10", "program": "dft", "energy_above_hull_meV_per_atom": 210, "magnetic_order": "none"}, "notes_on_the_results": {"notes": ["Without the coupling, neither edge is a threefold level that lies clear of the other bands, so no split-off energy is given.", "The remaining notes are on the crystal's structure and ground state.", "Its volume ends 8% smaller than in the measured structure from which it began. The calculation leaves out thermal and zero-point expansion."]}, "run_times": {"this_property": ["r²SCAN single point, 2 runs (58 atoms): 10 s (3×3×3 k-mesh) and 19 s (80 k-points) on 16 vCPUs (AMD EPYC).", "r²SCAN single point with band energies, 3 runs (58 atoms, 3×3×3 k-mesh): from 10 s (bands at 15 k-points) to 28 s (bands at 107 k-points) on 16 vCPUs (AMD EPYC), summing to 56 s.", "r²SCAN+SOC single point with band energies (58 atoms, 3×3×3 k-mesh, with a search for the band edges over many further k-points): 26 s on 16 vCPUs (AMD EPYC).", "Together these used 30 vCPU-minutes."]}}